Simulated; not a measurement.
{"formula": "AgVO3", "space_group": "Cm", "property": "surface energy and band edges", "of": {"face": "(4 0 -1)", "terminations": ["half a plane of Ag, with O at 0.13 Å and AgO at 0.76 Å beneath it as cut", "half a plane of Ag, with O at 0.11 Å and Ag at 0.72 Å beneath it as cut"]}, "method": {"name": "r²SCAN on a slab", "program": "dft"}, "notes": ["The cut leaves half of one plane on each side, and a face that ends in a whole plane can have very different values.", "The slab's two sides differ, so its energy and stress are their means, and any pair of numbers is in the order of the terminations.", "The slab is bare and stoichiometric. A learned potential (PET-OMat) chose its cut.", "The remaining notes are on the crystal's structure and ground state.", "r²SCAN puts Cu's and Ag's filled d levels too high, so such a compound's gap is typically 0.8 to 1.5 eV too narrow, and can close."], "caution": "Some of these results are doubtful; see the notes after them.", "structure": {"cell": {"a": 18.106, "b": 3.553, "c": 8.012, "beta": 104.64}, "sites": [["Ag", "2a", 0, 0, 0], ["Ag", "2a", 0.0988, 0, 0.7311], ["Ag", "2a", 0.2973, 0, 0.9079], ["Ag", "2a", 0.5508, 0, 0.3697], ["V", "2a", 0.2294, 0, 0.4303], ["V", "2a", 0.4205, 0, 0.6383], ["V", "2a", 0.6772, 0, 0.0944], ["V", "2a", 0.8719, 0, 0.3021], ["O", "2a", 0.1428, 0, 0.4645], ["O", "2a", 0.2005, 0, 0.1529], ["O", "2a", 0.2894, 0, 0.6247], ["O", "2a", 0.3601, 0, 0.3651], ["O", "2a", 0.4279, 0, 0.8517], ["O", "2a", 0.5129, 0, 0.6302], ["O", "2a", 0.5852, 0, 0.104], ["O", "2a", 0.6712, 0, 0.8814], ["O", "2a", 0.7389, 0, 0.3607], ["O", "2a", 0.8126, 0, 0.1024], ["O", "2a", 0.8989, 0, 0.575], ["O", "2a", 0.9587, 0, 0.27]], "relaxed_in": "r²SCAN", "starting_structure": "a calculated one from the Materials Project", "slab": {"atoms": 200, "thickness_A": 21.5, "surface_cell": {"a": 7.11, "b": 16.39, "gamma": 83.8}}}, "values": {"mean_surface_energy_J_per_m2": null, "ionisation_energy_eV": null, "electron_affinity_eV": null}, "ground_state": {"method": "r²SCAN", "program": "dft", "energy_above_hull_meV_per_atom": 0, "magnetic_order": "none"}, "notes_on_the_results": {"notes": ["As cut, the slab has an electric field inside, from a polar cut or from charge that passes between its sides, and it wasn't relaxed. Another termination of this face needn't have one. Such a field tilts a slab's levels, and makes its energy depend on its thickness. So its figures are unreliable, and none is given as a value.", "The cut breaks 10.4 Ag–O (2.36 to 2.52 Å) and 6.9 V–O (2.35 to 2.57 Å) bonds per nm², besides 5.2 Ag–O (2.86 to 2.94 Å) contacts, for the two new faces together."], "on_the_method": {"known_error": "None applies, since it gives no value."}}, "run_times": {"this_property": ["The learned potential PET-OMat, first guess at the structure, which DFT may not use (20 atoms): 10 s on 4 vCPUs (Intel Xeon).", "The learned potential PET-OMat, screening and relaxations of candidate slabs, 5 runs: from 2.5 min (at most 128 atoms, 1 face) to 21 min (at most 128 atoms, 16 faces) on 16 vCPUs (AMD EPYC), summing to 36 min.", "r²SCAN single point, 24 runs: from 14 s (20 atoms, 84 k-points) to 7.7 min (100 atoms, 64 k-points, cell with vacuum) on 16 vCPUs (AMD EPYC), summing to 45 min.", "r²SCAN single point, 3 runs (20 atoms): from 25 s (54 k-points) to 34 s (72 k-points) on 4 vCPUs (AMD EPYC), summing to 87 s.", "r²SCAN relaxation in a fixed cell, 6 runs (cell with vacuum): from 58 s (120 atoms, 2 k-points, 8 steps) to 2.4 min (120 atoms, 7 k-points, 7 steps) on 16 vCPUs (AMD EPYC), summing to 9.4 min.", "r²SCAN single point with band energies, 3 runs (cell with vacuum): from 3.8 min (120 atoms, 9 k-points, bands at 20 k-points) to 9.4 min (180 atoms, 6 k-points, bands at 17 k-points) on 16 vCPUs (AMD EPYC), summing to 18 min.", "r²SCAN single point with band energies, 2 runs (20 atoms, bands at 1 k-point): 16 s (36 k-points) and 21 s (60 k-points) on 4 vCPUs (AMD EPYC).", "HSE06 single point with band energies (20 atoms, 60 k-points, bands at 4 k-points): 39 s on 16 vCPUs (AMD EPYC).", "HSE06 single point, 3 runs (cell with vacuum): from 2.5 min (80 atoms, 4 k-points) to 4.2 min (80 atoms, 5 k-points) on 16 vCPUs (AMD EPYC), summing to 10 min.", "Together these used 32 vCPU-hours.", "These runs were for 6 cuts of its faces together."]}}